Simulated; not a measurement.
{"formula": "CaV4S8", "space_group": "Cm", "property": "magnetic ordering temperature, exchange couplings and magnons", "method": {"name": "r²SCAN linear response, with a classical Monte Carlo", "program": "The DFT code and UppASD 6.0.2", "known_error": "On insulators it came within a fifth of the measured ordering temperature for 10 of 16 in our first test, but within a quarter for only 3 of 11 in a second, where it gave 0.5 to 5 times the measured one."}, "notes": ["These values belong to the calculated collinear order, which may well not be the real one, and another order would have others.", "The spins are turned slightly, with all the electrons free to relax, and the energy is mapped on E = −Σ J e·e over pairs of unit vectors, so a positive J favours parallel spins.", "The response is on a k-mesh of 64 points, with 272 empty bands and a smearing of 0.05 eV.", "The Curie–Weiss temperature is much rougher than an ordering temperature, and can have the wrong sign where couplings compete.", "A coupling's neighbours are the number of such pairs that an atom of its first site has, on average.", "An element's sites are numbered as they come in the structure.", "The remaining notes are on the crystal's structure and ground state.", "r²SCAN can choose the wrong magnetic order, or give one to a crystal that really has none."], "caution": "Some of these results are doubtful; see the notes after them.", "values": {"curie_temperature_K": 250, "mean_field_temperature_K": 782, "curie_weiss_temperature_K": 720, "model_keeps_the_order": true, "magnon_bandwidth_meV": 482, "spin_wave_stiffness_meV_Å2": 139, "exchange_stiffness_pJ_per_m": 1.2, "mean_spins_with_what_they_induce_μB": {"V2": 1.79, "V1": 1.27, "V3": 1.47}, "chief_couplings": [{"pair": "V2–V3", "distance_Å": 3.1, "neighbours": 2, "J_meV": 71.3}, {"pair": "V2–V3", "distance_Å": 3.68, "neighbours": 2, "J_meV": 7.8}, {"pair": "V2–V3", "distance_Å": 6.87, "neighbours": 2, "J_meV": 0.34}, {"pair": "V3–V3", "distance_Å": 3.11, "neighbours": 1, "J_meV": 97.5}, {"pair": "V3–V3", "distance_Å": 3.77, "neighbours": 1, "J_meV": 11.3}, {"pair": "V1–V3", "distance_Å": 3.28, "neighbours": 2, "J_meV": 28.9}, {"pair": "V1–V3", "distance_Å": 3.53, "neighbours": 2, "J_meV": 1.4}, {"pair": "V1–V3", "distance_Å": 5.67, "neighbours": 2, "J_meV": 5.7}, {"pair": "V2–V1", "distance_Å": 3.44, "neighbours": 2, "J_meV": 4.2}]}, "structure": {"cell": {"a": 11.685, "b": 6.883, "c": 7.68, "beta": 119.91}, "sites": [["Ca", "2a", 0, 0, 0], ["V", "2a", 0.0012, 0, 0.5185], ["V", "2a", 0.4945, 0, 0.499], ["V", "4b", 0.2207, 0.274, 0.4898], ["S", "2a", 0.2186, 0, 0.7045], ["S", "2a", 0.2533, 0, 0.3138], ["S", "2a", 0.7206, 0, 0.7233], ["S", "2a", 0.7407, 0, 0.2847], ["S", "4b", 0.462, 0.2485, 0.6945], ["S", "4b", 0.4889, 0.252, 0.2846]], "relaxed_in": "r²SCAN", "starting_structure": "a calculated one from the Alexandria database"}, "ground_state": {"method": "r²SCAN", "program": "dft", "energy_above_hull_meV_per_atom": 28, "magnetic_order": "ferromagnetic", "kind_of_order_is_decided_in_this_method": false}, "notes_on_the_results": {"notes": ["In this calculation it has a gap of only 0.08 eV. That is judged on a k-mesh, between whose points so narrow a gap may close. The moments on S4 (0.14 μB) and S1 (0.12 μB) count as induced, and not as spins.", "All of one atom's couplings add up to: V2 +172, V1 +86.6, V3 +239 meV. The model fades them out between 7 and 14 Å, and each sum is of the faded ones, though the chief couplings are given whole.", "In the model this order is stable against every small turn, so no spiral, canting or other order lies lower.", "In one direction its order has next to no stiffness, since its layers or chains are hardly coupled or since couplings cancel, and a lone layer or chain of such spins never quite orders. So the Monte Carlo's figure is only an estimate: the temperature at which the order spreads across the finite sample that was simulated, or across one of its layers. Whether and where the real crystal orders would depend on its anisotropy and on quantum fluctuations, which are left out.", "The magnons are from linear spin-wave theory without anisotropy. Their stiffness is the geometric mean of three principal values that run from 11 to 600 meV Å².", "With the same couplings, quantum spins that all had one S would have mean-field and Curie–Weiss temperatures (S + 1)/S times as large as these classical ones. But the model's moments differ in size, and if the real spins do too, no such factor holds.", "The remaining notes are on the crystal's structure and ground state.", "The crystal's relaxation began in space group R-3m with 13 atoms in the primitive cell, and didn't keep that symmetry.", "The magnetic order is undecided, since an order that lay near or below parallel spins in rougher runs has no final run on this structure.", "The gap depends on the magnetic order: on the k-points of the final runs in r²SCAN, an order with opposed spins at +12.5 meV per V has a gap of about 0.4 eV, where the given order has none.", "Calculated moments can open a gap as narrow as this crystal's in one that is really a metal, as r²SCAN's do in TaSe₂, though a real gap may also be wider."]}, "run_times": {"this_property": ["r²SCAN single point (26 atoms, 30 k-points, spin-polarised, light settings): 10 s on 16 vCPUs (AMD EPYC).", "r²SCAN single point with exchange couplings (26 atoms, 64 k-points, spin-polarised): 18 min on 16 vCPUs (AMD EPYC).", "UppASD, classical Heisenberg Monte Carlo temperature scan with the model's ground state and spin waves (8 spins and 664 couplings per cell, supercells of some thousands of spins): 35 s on 16 vCPUs (AMD EPYC).", "Together these used 5.0 vCPU-hours."]}}